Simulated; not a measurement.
{"formula": "Mg2MnAl3", "space_group": "Cmcm", "property": "magnetic moments under pressure", "method": {"name": "r²SCAN, from cells of slightly less and more volume with the shape and atoms relaxed, at 0 K", "program": "dft", "known_error": "In our tests of r²SCAN on three strongly magnetic metals, the net moment's fall with pressure was within 12% of the measured one in two of them, but three times too small in YFe₂, and in 29 crystals whose d ln m/d ln V was 1 or more, another meta-GGA found no magnetic order in half, and typically differed by a factor of two in the rest."}, "notes": ["The remaining notes are on the crystal's structure and ground state.", "r²SCAN can give a metal moments that are too large, or that the real one lacks, and can choose the wrong order."], "values": {"log_moment_slope_with_log_volume": 1.09, "hydrostatic_bulk_modulus_GPa": 70.7}, "structure": {"cell": {"a": 5.369, "b": 8.912, "c": 8.622}, "sites": [["Mg", "8f", 0, 0.3305, 0.0639], ["Mn", "4c", 0, 0.8402, 0.25], ["Al", "4a", 0, 0, 0], ["Al", "8g", 0.242, 0.5913, 0.25]], "relaxed_in": "r²SCAN", "starting_structure": "a guess, made by putting other elements into another crystal's structure, and relaxing or resizing it with learned potentials"}, "ground_state": {"method": "r²SCAN", "program": "dft", "energy_above_hull_meV_per_atom": 0, "magnetic_order": "antiferromagnetic"}, "notes_on_the_results": {"notes": ["With 2% less and more volume (steps of 0.02 in ln V), and the shape and atoms relaxed, in the same magnetic order, the pressure changes by +1.47 and −1.36 GPa, which is a bulk modulus of 70.7 GPa. Each 1% of volume changes a by 0.33%, b by 0.34% and c by 0.33%.", "The integral of the spin density's size, which is 0.68 μB per atom, changes by −2.22% when squeezed and by +2.12% when stretched, so d ln m/d ln V is 1.09."]}, "run_times": {"this_property": ["r²SCAN relaxation in a fixed cell, 8 runs (12 atoms, 500 k-points, spin-polarised): from 35 s (2 steps) to 94 s (3 steps) on 16 vCPUs, summing to 7.5 min."]}}